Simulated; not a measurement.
{"formula": "Ca2PdPtSn4", "space_group": "Amm2", "property": "surface energy and work function", "of": {"face": "(0 1 0)", "termination": "Ca2PdPtSn4, with Ca2PdPtSn4 at 2.20 Å beneath it as cut"}, "method": {"name": "r²SCAN on a slab", "program": "dft", "known_error": "In our r²SCAN tests, work functions were 0.2 eV too low on average and up to 0.7 (37 faces of 16 crystals), and five elements' mean surface energies within 21% of measurement; compounds' are untested."}, "notes": ["The surface stress is rough: in our test on one face of a metal, it went from 0.8 to 1.9 N/m with the mesh and the thickness.", "The cut breaks 19.0 Ca–Sn (3.22 to 3.60 Å), 4.8 Pd–Sn (2.78 Å), 4.8 Pt–Sn (2.77 Å), 4.8 Sn–Sn (3.34 Å), 2.4 Ca–Pd (3.37 Å) and 2.4 Ca–Pt (3.37 Å) bonds per nm², for the two new faces together.", "The slab is bare and stoichiometric. A learned potential (PET-OMat) chose its cut and starting positions, from which r²SCAN relaxed it. A reconstruction may have been missed, and no other thickness was tried.", "The values leave out spin–orbit coupling."], "values": {"surface_energy_J_per_m2": 0.87, "work_function_eV": 3.93, "tensile_surface_stress_averaged_over_directions_N_per_m": 1.8, "outer_atoms_move_out_from_slab_middle_A": {"Ca": -0.03, "Pd": -0.19, "Pt": -0.26, "Sn": 0.18}}, "structure": {"cell": {"a": 7.504, "b": 4.409, "c": 11.216}, "sites": [["Ca", "2a", 0, 0, 0], ["Ca", "2b", 0.5, 0, 0.1389], ["Pd", "2a", 0, 0, 0.2728], ["Pt", "2b", 0.5, 0, 0.866], ["Sn", "4c", 0.2052, 0, 0.7106], ["Sn", "4c", 0.2944, 0, 0.4258]], "relaxed_in": "r²SCAN", "starting_structure": "a calculated one from the Open Quantum Materials Database", "slab": {"atoms": 40, "thickness_A": 11.0, "surface_cell": {"a": 7.5, "b": 11.22, "gamma": 90.0}}}, "ground_state": {"method": "r²SCAN", "program": "dft", "energy_above_hull_meV_per_atom": 5, "magnetic_order": "none"}, "run_times": {"this_property": ["The learned potential PET-OMat, first guess at the structure, which DFT may not use (8 atoms): 9 s on 4 vCPUs (AMD EPYC).", "The learned potential PET-OMat, screening and relaxations of candidate slabs, 3 runs (at most 112 atoms): from 32 s (1 face) to 3.5 min (14 faces) on 16 vCPUs, summing to 4.7 min.", "r²SCAN relaxation in a fixed cell, 5 runs (cell with vacuum): from 42 s (24 atoms, 45 k-points, 5 steps) to 1.7 min (32 atoms, 30 k-points, 5 steps) on 16 vCPUs, summing to 5.8 min.", "r²SCAN single point, 9 runs: from 21 s (8 atoms, 1,200 k-points) to 3.0 min (32 atoms, 63 k-points, cell with vacuum) on 16 vCPUs, summing to 11 min.", "Together these used 5.7 vCPU-hours.", "These runs were for 5 cuts of its faces together."]}}